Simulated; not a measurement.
{"step": "COH* → CO* + H*", "face": "Ir(111)", "about": "Part of a network of reactions for the thermal atomic layer deposition of Ir on itself. The slab was cut from the crystal at rev-vdW-DF2's lattice (a = 3.859 Å), and is 11.1 Å thick, with its lowest 67% of atoms held. In rev-vdW-DF2's tests of this slab with Cl, CO and an adatom, a finer k-mesh than the energies' moved an energy of adsorption by up to 0.02 eV (1.0%), a wider cell (where the site was the same) by 0.05 eV (2.3%), and more held layers by 0.06 eV (2.9%), where the percentages are of those energies' mean size.", "method": "Plane-wave PAW DFT in our DFT code. rev-vdW-DF2 made the structures and vibrations, from starts that learned potentials proposed, and r²SCAN+rVV10, optB88-vdW and RPBE are single points on those structures. optB88-vdW is close kin to rev-vdW-DF2, so their agreement shows little, and RPBE has no dispersion, so it binds large fragments too weakly. A star marks what is adsorbed. Each fragment is alone in its cell on a clean face, where a film that grows is crowded and rough. Energies are electronic, with no zero-point energy unless they say so. The slab is Ir96, with its lowest 64 atoms held, in a cell of 1.03 nm² by 27.5 Å, with a dipole correction. Its k-mesh is 2×2 shifted for structures and 3×3 shifted for energies, which are extrapolated from a Gaussian smearing of 0.2 eV. Each energy had a search for lower electronic states. rev-vdW-DF2's also tested for a magnet, and the other methods have spin only where it found one. Wavenumbers are with the slab held still, so by the reduced mass the stretch of a bond to one of its atoms is too low, by up to about half where that atom is much the lighter. Reactants and products are each at their lowest found, and apart, from runs that aren't among those timed here. Atoms count as bonded within 1.22 times the sum of their covalent radii plus 0.1 Å, and hollows of different stacking aren't told apart.", "search": "The learned potential PET-MAD began 18 scans and 40 guesses with the bonds half made, and refined the lowest, which it also tried at 24 other places. Another learned potential climbed from 32 copies of the lowest tops. DFT tried 3 of the lowest paths, and a lower one may exist. Moves between sites and conformers are taken to be faster than the step. One calculator jumped between all these structures, which is the likely cause of any warning on its trajectory's energy.", "known_errors": ["Against 15 barriers of small molecules on Ru, Rh, Ir and NiAl, derived from measurements (three are those of functionals that match molecular beams, one of them RPBE), the mean absolute error was 0.41 eV (46% of the mean size) in rev-vdW-DF2, 0.50 (55%) in r²SCAN+rVV10, 0.35 (39%) in optB88-vdW and 0.16 (18%) in RPBE. On average rev-vdW-DF2 put the 7 from the gas 0.56 eV (77%) too low, the 5 splittings on the surface 0.29 eV (31%) too low and the 3 recombinations 0.28 eV (22%) too high. In rev-vdW-DF2, 29 differences between them of over 0.2 eV (0.87 on average) were 58% off, and 86% had the right sign. So rev-vdW-DF2 missed our pass mark (0.2 eV and 25%, with differences under 50% off and 85% right in sign). RPBE met it. Trends between faces are barely tested. No measured case had a halogen, a precursor or a large ligand, or was on Mo or a silicide.", "A random 162 steps were searched again on PET-MAD alone, about three times as hard and from another seed. In rev-vdW-DF2 its top was over 0.1 eV lower (about 14% of a typical barrier) in 24, and that much higher in 11. Only 10 of the lower ones were converged saddles that lead to the products, and those were at most 0.5 eV lower.", "As a test of the program alone, VASP made r²SCAN+rVV10 single points on the same structures for 1099 steps of smaller fragments without spin. Its barriers differed from our DFT code's by a mean 0.004 eV (0.6% of their mean size), and by at most 0.03."], "outcome": "The top is a saddle that was converged on DFT's forces, with a negative curvature along its mode. DFT relaxations from its two sides gave the structures before and after it. Those could stop at 0.05 eV/Å, so either may be a shelf and no true minimum.", "top_above_the_reactants_eV": {"rev-vdW-DF2": 1.08, "r²SCAN+rVV10": 1.15, "optB88-vdW": 1.11, "RPBE": 1.13, "range": "0.07 eV, 6% of their mean size (0.07 eV without RPBE)"}, "reaction_energy_eV": {"rev-vdW-DF2": -0.7, "r²SCAN+rVV10": -0.79, "optB88-vdW": -0.8, "RPBE": -0.86, "range": "0.16 eV, 20% of their mean size (0.10 eV without RPBE)", "signs": "agree"}, "rates": {"about": "By transition-state theory, at kT/h over the highest in free energy of the top and the two sides, with no tunnelling, diffusion or count of equivalent paths. Where two fragments meet, a constant is per site, and is to be multiplied by both coverages. The adsorbate's atoms vibrate harmonically on a rigid slab, with imaginary modes and those under 50 cm⁻¹ raised to that, which understates the entropy of what is loosely bound.", "°C": [200, 300, 400], "forward": {"rev-vdW-DF2_zero_point_change_to_the_top_eV": -0.17, "rev-vdW-DF2_prefactor_over_the_top_at_300_°C_per_s": "3.9e+12", "log10_rate_constant_per_s": {"rev-vdW-DF2": [2.9, 4.6, 5.8], "r²SCAN+rVV10": [2.1, 4.0, 5.3], "optB88-vdW": [2.5, 4.3, 5.6], "RPBE": [2.3, 4.2, 5.4], "range": [0.8, 0.6, 0.5], "range_without_RPBE": [0.8, 0.6, 0.5]}}, "backward": {"rev-vdW-DF2_zero_point_change_to_the_top_eV": -0.09, "rev-vdW-DF2_prefactor_over_the_top_at_300_°C_per_s": "1.1e+12", "log10_rate_constant_per_s": {"rev-vdW-DF2": [-5.9, -2.8, -0.6], "r²SCAN+rVV10": [-7.7, -4.2, -1.8], "optB88-vdW": [-7.4, -4.0, -1.6], "RPBE": [-8.2, -4.6, -2.1], "range": [2.3, 1.8, 1.5], "range_without_RPBE": [1.8, 1.4, 1.2]}}}, "in_rev-vdW-DF2": {"apart": {"COH*": "C to 3 Ir", "CO*": "C to 1 Ir", "H*": "H to 1 Ir"}, "along_the_path": {"before": {"eV_against_the_top_on_the_structures_mesh": -1.1, "parting_O2–H3_Å": 0.98, "bonded": "C to 3 Ir"}, "top": {"eV_against_the_top_on_the_structures_mesh": 0.0, "parting_O2–H3_Å": 1.33, "bonded": "C to 3 Ir; H to 1 Ir"}, "after": {"eV_against_the_top_on_the_structures_mesh": -1.35, "parting_O2–H3_Å": 2.75, "bonded": "C to 3 Ir; H to 1 Ir"}}, "at_the_top": {"bonds_to_the_slab_Å": {"C1–Ir(s)": [2.02, 2.04, 2.09], "H3–Ir(s)": [1.86]}, "own_bonds_Å": {"C1–O2": 1.28}, "bader_charge_e": -0.22, "bader_charges_e": {"C1": 0.44, "O2": -0.98, "H3": 0.32}, "work_function_eV": {"clean": 5.75, "with_it": 5.88}, "d_band_centre_of_the_bonded_atoms_when_clean_eV": -2.13, "largest_move_of_a_slab_atom_Å": 0.13, "wavenumbers_cm-1": "1688i 175 221 364 386 422 573 1311 1457", "structure_Å": "C1 0.00 0.00 1.31; O2 -0.37 -0.21 2.52; H3 -1.42 -0.81 1.97; Ir(s) -1.49 -0.84 0.11; Ir(s) 1.37 -0.84 0.08; Ir(s) -0.06 1.62 0.08"}}, "run_times": ["a search for a fragment's poses with the learned potential PET-MAD (99 atoms): 173 s on 16 vCPUs (AMD EPYC).", "a search for a step's saddles with the learned potential PET-MAD (99 atoms): 965 s on 16 vCPUs (AMD EPYC).", "rev-vdW-DF2 search for a saddle and its ends in our DFT code, with the learned potential PET-MAD choosing the steps (99 atoms): 948 s on 16 vCPUs (AMD EPYC).", "rev-vdW-DF2 relaxation of a slab in our DFT code (96 atoms): 58 s on 16 vCPUs (AMD EPYC).", "rev-vdW-DF2 single point on a slab in our DFT code, with a search for lower electronic states, 3 runs (96 to 99 atoms): 30 to 457 s each on 16 vCPUs (AMD EPYC).", "r²SCAN+rVV10 single point on a slab in our DFT code, with a search for lower electronic states, 2 runs (96 to 99 atoms): 206 to 285 s each on 16 vCPUs (AMD EPYC).", "optB88-vdW single point on a slab in our DFT code, with a search for lower electronic states, 2 runs (96 to 99 atoms): 52 to 64 s each on 16 vCPUs (AMD EPYC).", "RPBE single point on a slab in our DFT code, with a search for lower electronic states, 2 runs (96 to 99 atoms): 39 to 50 s each on 16 vCPUs (AMD EPYC).", "searches for saddles and their ends with a learned potential, and not DFT (99 atoms): 13 s on one shared H100.", "rev-vdW-DF2 force constants of an adsorbate by finite differences in our DFT code (99 atoms): 380 s on 16 vCPUs (AMD EPYC)."]}